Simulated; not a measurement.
{"formula": "AgCu3Cl4", "space_group": "I-42m", "property": "spin–orbit splittings at the band edges", "method": {"name": "r²SCAN with spin–orbit coupling", "program": "dft", "known_error": "In our tests on 11 semiconductors with no atom heavier than tellurium, r²SCAN's split-off energies were typically 5% under the measured ones (in Carrier and Wei, arXiv:cond-mat/0403409), while its gaps are usually too narrow, and its spin splittings have had only one test against measurement (Sakano et al., arXiv:1205.3005)."}, "notes": ["The bands, and so the gap, were made self-consistent with spin–orbit coupling, with no atom moved.", "The remaining notes are on the crystal's structure and ground state.", "r²SCAN binds monovalent Cu in halides too weakly against divalent Cu and the metal, by 0.3 to 0.5 eV for each Cu atom in our tests against measurement. So it makes the real CuCl, CuBr and CuI unstable, and halides with less Cu too stable.", "r²SCAN puts Cu's and Ag's filled d levels too high, so such a compound's gap is typically 1 to 2 eV too narrow, and can close."], "caution": "Some of these results are doubtful; see the notes after them.", "values": {"r²SCAN_gap_without_the_coupling_eV": 0.76, "r²SCAN_gap_with_the_coupling_eV": 0.7, "valence_top_at": "Γ", "conduction_bottom_at": "Γ", "valence_split_off_energy_eV": 0.099, "valence_spin_splitting_meV": 0, "valence_spin_splitting_coefficient_α_eV_Å": 0.09, "conduction_spin_splitting_meV": 0, "conduction_spin_splitting_coefficient_α_eV_Å": "under 0.05"}, "structure": {"cell": {"a": 5.546, "c": 10.852}, "sites": [["Ag", "2a", 0, 0, 0], ["Cu", "2b", 0, 0, 0.5], ["Cu", "4d", 0, 0.5, 0.25], ["Cl", "8i", 0.2289, 0.2289, 0.3649]], "relaxed_in": "r²SCAN", "starting_structure": "a calculated one from the Alexandria database"}, "ground_state": {"method": "r²SCAN", "program": "dft", "energy_above_hull_meV_per_atom": 56, "magnetic_order": "none"}, "notes_on_the_results": {"notes": ["r²SCAN's gap with the coupling, 0.70 eV, is well under HSE06's with spin–orbit coupling, 2.14, which can make the spin splittings many times too large.", "Without the coupling, the valence edge at Γ has three levels within 17 meV. With it, the second pair of levels there lies 94 meV lower than the first, and the third 105 meV lower. That fits one threefold level which the crystal field has split, with a split-off energy of 99 meV, though the levels' orbitals weren't examined. The coupling has the reverse of its sign in p orbitals, so papers often give this energy a minus sign.", "Without the coupling, the conduction edge isn't a threefold level that lies clear of the other bands, so it gets no split-off energy.", "Spins at the valence edge: the band's two branches lie within 1 meV of each other. Near Γ they part by 2αk, with a linear coefficient α of 0.09 eV Å across [0 0 1] and next to nothing along it. The spins turn the opposite way to k as k goes round the point, in Dresselhaus's pattern. Their component along any one axis makes up at most 50% of their squared length, with each direction of k weighted by its splitting squared. Rashba's pattern makes up 0% of the spins' squared length, with the same weights.", "Spins at the conduction edge: the band's two branches lie within 1 meV of each other. Near Γ they have no splitting that is linear in k, or one with a coefficient under 0.05 eV Å. The fit gives about 0.006, which is too small to be resolved here."]}, "run_times": {"this_property": ["r²SCAN+SOC single point with band energies (8 atoms, 5×5×5 k-mesh, with a search for the band edges over many further k-points): 8 s on 16 vCPUs (AMD EPYC)."]}}